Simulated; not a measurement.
{"formula": "Co5Pt4", "space_group": "I4/mmm", "property": "magnetic moments under pressure", "method": {"name": "r²SCAN, from cells of slightly less and more volume with the shape and atoms relaxed, at 0 K", "program": "dft", "known_error": "In our tests of r²SCAN on three strongly magnetic metals, the net moment's fall with pressure was within 12% of the measured one in two of them, but three times too small in YFe₂, and in 29 crystals whose d ln m/d ln V was 1 or more, another meta-GGA found no magnetic order in half, and typically differed by a factor of two in the rest."}, "notes": ["The values leave out spin–orbit coupling.", "The remaining notes are on the crystal's structure and ground state.", "r²SCAN puts the magnetic metals Cr, Fe and Co too low in energy beside many of their compounds, so one that has been made can seem unstable, most of all where that element is among its competing phases.", "r²SCAN can give a metal moments that are too large, or that the real one lacks, and can choose the wrong order."], "values": {"log_moment_slope_with_log_volume": 0.34, "hydrostatic_bulk_modulus_GPa": 229}, "structure": {"cell": {"a": 7.86, "c": 3.794}, "sites": [["Co", "2a", 0, 0, 0], ["Co", "8h", 0.3431, 0.3431, 0], ["Pt", "8i", 0.3201, 0, 0]], "relaxed_in": "r²SCAN", "starting_structure": "a calculated one from the Alexandria database"}, "ground_state": {"method": "r²SCAN", "program": "dft", "energy_above_hull_meV_per_atom": 22, "magnetic_order": "ferromagnetic"}, "notes_on_the_results": {"notes": ["With 2% less and more volume (steps of 0.02 in ln V), and the shape and atoms relaxed, in the same magnetic order, the pressure changes by +4.82 and −4.34 GPa, which is a bulk modulus of 229 GPa. Each 1% of volume changes a by 0.36% and c by 0.29%.", "The integral of the spin density's size, which is 1.44 μB per atom, changes by −0.73% when squeezed and by +0.62% when stretched, so d ln m/d ln V is 0.34. The net moment changes by −0.082 and +0.070 μB per formula unit."]}, "run_times": {"this_property": ["r²SCAN relaxation in a fixed cell, 7 runs (9 atoms, 1,029 k-points, spin-polarised): from 24 s (2 steps) to 46 s (3 steps) on 16 vCPUs (AMD EPYC), summing to 3.7 min."]}}